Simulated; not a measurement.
{"formula": "LaTa3O9", "space_group": "Pnma", "property": "surface energy and band edges", "of": {"face": "(0 0 1)", "termination": "2 Ta, with O at 0.15 Å beneath it as cut"}, "method": {"name": "r²SCAN on a slab, with HSE06 for the band edges that are marked so", "program": "dft", "known_error": "In our tests on ten faces, ionisation energies were on average 0.4 eV off in HSE06 and 0.8 in r²SCAN, and up to 1.1 and 1.7 too low (MgO), and seven faces' affinities 0.3 and 0.4 eV off on average, and up to 0.9 and 1.2; the surface energy is untested."}, "notes": ["Those differ slightly, which adds to the error of any difference between the runs, and can by itself fail a check.", "The cut breaks 15.8 Ta–O (1.95 to 2.05 Å) bonds per nm², for the two new faces together.", "The slab is bare and stoichiometric. A learned potential (PET-OMat) chose its cut and starting positions, from which r²SCAN relaxed it, with its middle held. A reconstruction may have been missed.", "The values leave out spin–orbit coupling.", "The remaining notes are on the crystal's structure and ground state.", "In a wide-gap oxide of Ti, V, Nb, Ta, Mo or W, the gap in r²SCAN is typically 0 to 15% below the measured edge of absorption, by our tests."], "caution": "Some of these results are doubtful; see the notes after them.", "values": {"surface_energy_J_per_m2": 1.51, "ionisation_energy_eV": 5.94, "electron_affinity_eV": 2.64, "ionisation_energy_hse06_eV": 6.61, "electron_affinity_hse06_eV": 2.28, "gap_at_face_eV": 3.3, "tensile_surface_stress_averaged_over_directions_N_per_m": 2.3, "outer_atoms_move_out_from_slab_middle_A": {"Ta": -0.07}}, "structure": {"cell": {"a": 6.589, "b": 7.685, "c": 12.528}, "sites": [["La", "4c", 0.0486, 0.25, 0.5231], ["Ta", "4a", 0, 0, 0], ["Ta", "8d", 0.2188, 0.0022, 0.2836], ["O", "4c", 0.1918, 0.25, 0.3186], ["O", "4c", 0.2938, 0.25, 0.7959], ["O", "4c", 0.4364, 0.25, 0.5204], ["O", "8d", 0.0271, 0.0327, 0.1565], ["O", "8d", 0.0899, 0.017, 0.6657], ["O", "8d", 0.2165, 0.5278, 0.4568]], "relaxed_in": "r²SCAN", "starting_structure": "a measured one from the Crystallography Open Database", "slab": {"atoms": 104, "thickness_A": 25.1, "surface_cell": {"a": 6.59, "b": 7.68, "gamma": 90.0}}}, "ground_state": {"method": "r²SCAN", "program": "dft", "energy_above_hull_meV_per_atom": 0, "magnetic_order": "none"}, "notes_on_the_results": {"notes": ["Relaxing moves La atoms by up to 2.7 Å, so the values are of a face that has rearranged, and may no longer end as it was cut.", "The surface stress isn't converged with thickness: a thinner slab gives 1.8 N/m.", "Another cut of this face, which the learned potential puts about as low or lower, wasn't calculated to the end or failed a check."]}, "run_times": {"this_property": ["The learned potential PET-OMat, first guess at the structure, which DFT may not use (52 atoms): 10 s on 4 vCPUs (AMD EPYC).", "The learned potential PET-OMat, screening and relaxations of candidate slabs, 4 runs: from 3.1 min (at most 128 atoms, 1 face) to 11 min (at most 200 atoms, 7 faces) on 16 vCPUs (AMD EPYC), summing to 30 min.", "r²SCAN single point, 16 runs: from 13 s (52 atoms, 24 k-points) to 8.2 min (156 atoms, 40 k-points, cell with vacuum) on 16 vCPUs (AMD EPYC), summing to 23 min.", "r²SCAN single point (52 atoms, 4 k-points, cell with vacuum): 27 s on 4 vCPUs (AMD EPYC).", "r²SCAN relaxation in a fixed cell, 6 runs (cell with vacuum): from 30 s (52 atoms, 9 k-points, 8 steps) to 4.2 min (156 atoms, 6 k-points, 9 steps) on 16 vCPUs (AMD EPYC), summing to 14 min.", "r²SCAN single point with band energies, 3 runs (cell with vacuum): from 1.9 min (104 atoms, 12 k-points, bands at 16 k-points) to 4.8 min (156 atoms, 8 k-points, bands at 14 k-points) on 16 vCPUs (AMD EPYC), summing to 11 min.", "r²SCAN single point with band energies, 2 runs (52 atoms, bands at 1 k-point): 26 s (8 k-points) and 28 s (18 k-points) on 4 vCPUs (AMD EPYC).", "HSE06 single point (52 atoms, 8 k-points): 30 s on 16 vCPUs (AMD EPYC).", "HSE06 single point (104 atoms, 2 k-points, cell with vacuum): 29 min on 32 vCPUs (AMD EPYC).", "HSE06 single point, 2 runs (cell with vacuum): 9.0 min (52 atoms, 4 k-points) and 44 min (104 atoms, 2 k-points) on 16 vCPUs (AMD EPYC).", "Together these used 51 vCPU-hours.", "These runs were for 5 cuts of its faces together."]}}